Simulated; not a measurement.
{"formula": "Sr2MoO5", "space_group": "C2/m", "property": "phonon spectrum", "method": {"name": "harmonic phonons by finite displacements in r²SCAN", "program": "Our DFT code for the forces and phonopy 4.13 for the interpolation, with our own scripts for the force constants and sums", "known_error": "In our tests of r²SCAN, 11 of 136 crystals with a measured structure had an imaginary mode, and in 7 crystals whose lowest mode was at 20i to 73i cm⁻¹, VASP's lay within 9 cm⁻¹ of it."}, "notes": ["The force constants are from frozen waves at 6 distinct wavevectors, on a superlattice that is at least 12 Å across.", "The LO–TO splitting is from Born charges and ε∞ found by perturbation theory in our DFT code with r²SCAN.", "The optical frequencies at Γ are without the shift of the longitudinal modes.", "The zone's boundary is listed only where a wave doubles the cell.", "The dispersion's lines are in the reciprocal axes of the conventional cell, and run from Γ up to the wave that doubles the primitive cell. A point with * is interpolated, which is least sure for the lowest branches, and can make a real mode imaginary. At ζ = 0 the longitudinal modes have their shift for that direction.", "A negative frequency is an imaginary one.", "Wavevectors q are in the reciprocal axes of the conventional cell.", "The remaining notes are on the crystal's structure and ground state.", "The gap in r²SCAN is typically 20 to 30% too narrow, by our tests."], "caution": "Some of these results are doubtful; see the notes after them.", "structure": {"cell": {"a": 12.804, "b": 6.068, "c": 7.464, "beta": 108.53}, "sites": [["Sr", "4i", 0.015, 0, 0.7727], ["Sr", "4i", 0.3548, 0, 0.9029], ["Mo", "4i", 0.3154, 0, 0.3677], ["O", "4g", 0, 0.2458, 0], ["O", "4i", 0.1859, 0, 0.4019], ["O", "4i", 0.4146, 0, 0.5932], ["O", "8j", 0.1757, 0.2664, 0.7727]], "relaxed_in": "r²SCAN", "starting_structure": "a calculated one from the Open Quantum Materials Database"}, "values": {"has_imaginary_modes": true, "most_imaginary_frequency_cm-1": -26, "most_imaginary_at": "q = (1, 0, 0)", "highest_frequency_cm-1": 933, "optical_frequencies_at_gamma_cm-1": [48, 57, 61, 65, 74, 86, 102, 106, 108, 118, 120, 128, 139, 152, 157, 159, 172, 178, 188, 197, 227, 285, 301, 316, 320, 327, 330, 331, 333, 347, 359, 364, 374, 378, 409, 436, 512, 784, 802, 827, 838, 854, 865, 911, 917], "highest_longitudinal_frequency_at_gamma_cm-1": 933, "frequencies_at_zone_boundary_cm-1": {"q = (1, 0, 0)": [-26, 11, 33, 54, 78, 79, 80, 90, 104, 105, 106, 108, 115, 119, 120, 120, 128, 130, 157, 181, 184, 196, 210, 222, 276, 303, 313, 320, 329, 332, 335, 345, 356, 362, 371, 376, 376, 430, 454, 510, 784, 803, 830, 842, 857, 894, 915, 930], "q = (0, 0, 1/2)": [-11, 9, 49, 53, 61, 77, 83, 86, 93, 97, 98, 110, 114, 121, 128, 153, 157, 163, 166, 169, 173, 175, 199, 219, 284, 296, 315, 318, 327, 333, 344, 346, 346, 358, 363, 374, 377, 419, 486, 508, 787, 800, 834, 847, 853, 903, 911, 923], "q = (1, 0, 1/2)": [23, 40, 59, 61, 76, 77, 88, 97, 98, 98, 110, 112, 114, 114, 119, 126, 136, 143, 148, 172, 183, 190, 214, 214, 286, 300, 309, 316, 325, 336, 344, 349, 357, 361, 366, 375, 376, 419, 445, 511, 787, 800, 841, 854, 860, 883, 915, 925], "q = (1/2, 1/2, 0)": [26, 50, 53, 59, 63, 74, 76, 86, 91, 105, 107, 114, 123, 127, 130, 133, 144, 151, 152, 174, 175, 203, 210, 219, 295, 306, 315, 321, 326, 330, 332, 334, 352, 364, 371, 378, 400, 424, 470, 476, 819, 819, 829, 833, 869, 872, 913, 916], "q = (1/2, 1/2, 1/2)": [29, 58, 64, 70, 78, 81, 83, 87, 96, 97, 107, 111, 118, 121, 133, 141, 144, 158, 165, 168, 181, 203, 204, 211, 301, 302, 318, 320, 325, 327, 338, 344, 347, 364, 365, 373, 399, 431, 458, 473, 804, 814, 841, 850, 862, 868, 913, 918]}, "dispersion_cm-1": {"(ζ, 0, 0)": {"ζ = 0": [0, 0, 0, 48, 57, 61, 65, 74, 87, 102, 106, 108, 118, 124, 128, 139, 152, 159, 161, 172, 186, 188, 197, 227, 285, 301, 316, 321, 327, 330, 333, 344, 359, 364, 367, 374, 378, 436, 447, 512, 785, 802, 830, 838, 854, 903, 911, 931], "ζ = 1/2*": [-25, 8, 32, 50, 62, 69, 75, 82, 99, 101, 106, 107, 115, 117, 119, 136, 140, 154, 156, 172, 182, 192, 207, 226, 280, 302, 315, 321, 328, 330, 338, 340, 359, 361, 368, 375, 379, 433, 450, 511, 784, 802, 826, 849, 851, 898, 913, 931], "ζ = 5/6*": [-27, 15, 29, 56, 75, 79, 79, 91, 101, 103, 106, 109, 113, 119, 120, 123, 127, 136, 157, 179, 184, 195, 209, 223, 277, 303, 313, 321, 328, 331, 336, 344, 357, 362, 370, 376, 376, 431, 453, 510, 784, 803, 829, 844, 856, 895, 914, 930], "ζ = 1": [-26, 11, 33, 54, 78, 79, 80, 90, 104, 105, 106, 108, 115, 119, 120, 120, 128, 130, 157, 181, 184, 196, 210, 222, 276, 303, 313, 320, 329, 332, 335, 345, 356, 362, 371, 376, 376, 430, 454, 510, 784, 803, 830, 842, 857, 894, 915, 930]}, "(0, ζ, 0)": {"ζ = 0": [0, 0, 0, 48, 61, 65, 74, 76, 87, 102, 106, 118, 120, 124, 128, 139, 152, 157, 159, 172, 178, 188, 197, 227, 288, 301, 316, 320, 327, 330, 331, 333, 347, 359, 364, 378, 409, 436, 444, 512, 802, 827, 838, 854, 855, 865, 911, 917], "ζ = 1/2*": [26, 49, 56, 58, 61, 68, 87, 89, 97, 99, 102, 108, 124, 125, 135, 137, 143, 148, 154, 169, 185, 202, 205, 220, 294, 308, 311, 319, 330, 332, 332, 333, 351, 366, 371, 377, 399, 426, 466, 479, 816, 820, 831, 845, 853, 876, 914, 915], "ζ = 1": [-26, 11, 33, 54, 78, 79, 80, 90, 104, 105, 106, 108, 115, 119, 120, 120, 128, 130, 157, 181, 184, 196, 210, 222, 276, 303, 313, 320, 329, 332, 335, 345, 356, 362, 371, 376, 376, 430, 454, 510, 784, 803, 830, 842, 857, 894, 915, 930]}, "(0, 0, ζ)": {"ζ = 0": [0, 0, 0, 48, 57, 61, 65, 74, 93, 106, 108, 118, 119, 128, 132, 139, 152, 159, 161, 172, 179, 188, 197, 227, 285, 301, 316, 321, 327, 330, 331, 333, 351, 359, 364, 374, 378, 420, 486, 512, 785, 802, 838, 844, 854, 903, 911, 922], "ζ = 1/4*": [-17, -8, 43, 51, 54, 58, 70, 81, 99, 107, 111, 113, 118, 123, 123, 145, 153, 158, 163, 171, 177, 185, 198, 223, 283, 300, 315, 321, 326, 326, 340, 341, 349, 361, 362, 374, 378, 419, 486, 510, 786, 801, 836, 846, 854, 903, 911, 923], "ζ = 7/24*": [-17, -7, 49, 52, 53, 58, 73, 83, 99, 106, 110, 110, 119, 121, 123, 148, 153, 158, 164, 170, 176, 183, 198, 222, 283, 299, 314, 320, 326, 328, 341, 342, 349, 361, 361, 374, 378, 419, 486, 509, 786, 801, 835, 846, 854, 903, 911, 923], "ζ = 1/2": [-11, 9, 49, 53, 61, 77, 83, 86, 93, 97, 98, 110, 114, 121, 128, 153, 157, 163, 166, 169, 173, 175, 199, 219, 284, 296, 315, 318, 327, 333, 344, 346, 346, 358, 363, 374, 377, 419, 486, 508, 787, 800, 834, 847, 853, 903, 911, 923]}}, "density_of_states": {"bin_width_cm-1": 50, "percent_of_modes": [4, 15, 16, 9, 5, 2, 16, 8, 4, 2, 1, 0, 0, 0, 0, 1, 7, 5, 4], "percent_imaginary": 0.4}, "mean_frequency_cm-1": null, "zero_point_energy_meV_per_atom": null, "vibrational_entropy_J_per_K_mol_atoms": null, "isochoric_heat_capacity_J_per_K_mol_atoms": null}, "ground_state": {"method": "r²SCAN", "program": "our DFT code", "energy_above_hull_meV_per_atom": 93, "magnetic_order": "none"}, "notes_on_the_results": {"notes": ["There are imaginary modes at 2 of the 6 wavevectors that were calculated. The lowest calculated mode is 26i cm⁻¹ at the zone-boundary point q = (1, 0, 0). It has 43% of its kinetic energy on O, 36% on Mo and 21% on Sr, and moves the atoms mostly along b. O moves furthest. So the crystal would distort at 0 K, unless zero-point motion prevents it. Heat can make such a structure stable, which harmonic phonons can't show.", "The sums over the modes don't count as values, since they need every mode to be real. With every imaginary mode, which is 0.4% of all, taken as a real one of the same size, the sums over the zone give a mean frequency of 322 cm⁻¹, a zero-point energy of 60.0 meV per atom, and at 298 K an entropy of 26.5 and a heat capacity of 19.7 J/(K·mol of atoms). The lowest gap in the spectrum runs from 227 to 276 cm⁻¹."]}, "run_times": {"this_property": ["Our DFT code, r²SCAN single point (16 atoms, 96 k-points): 18 s on 4 vCPUs (AMD EPYC).", "Our DFT code, r²SCAN single point, 124 runs: from 8 s (16 atoms, 96 k-points) to 39 s (32 atoms, 48 k-points) on 16 vCPUs (AMD EPYC), summing to 44 min.", "Our DFT code, r²SCAN DFPT permittivity and Born charges with their ground state (16 atoms, 60 k-points, further k-points of its own for the field's response): 15 s on 16 vCPUs (AMD EPYC).", "phonopy, phonon spectrum and thermal properties from given force constants (16 atoms): 6 s on 4 vCPUs (AMD EPYC).", "phonopy, phonon density of states from given force constants (16 atoms): 3 s on 4 vCPUs (AMD EPYC).", "phonopy, phonon dispersion from given force constants (16 atoms): 2 s on 4 vCPUs (AMD EPYC).", "Together these used 12 vCPU-hours."]}}